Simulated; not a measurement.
{"material": "amorphous SiO₂/largely crystalline HfO₂ with an oxide layer of 50% Nb and 50% Tm, at 10.9×10¹⁴ cations/cm²", "family": "thinner and thicker dipole layers between amorphous silica and largely crystalline hafnia", "design": {"dopant": "Nb", "codopant": "Tm", "share": 50, "cations": 12}, "added_cations_1e14_per_cm2": {"Nb": 5.44, "Tm": 5.44}, "method": "Learned potentials made this structure. NEP89 quenched the two films, and PET-MAD relaxed them, and then, with every mass set to 25 u, melted the middle of the stack at 5000 K, held it at 3200 K for 4.5 ps, cooled it to 1400 K in 9 ps and then to 100 K, and relaxed it. r²SCAN in our DFT code at 500 eV (PAW, Γ point, dipole correction) then relaxed it for up to 12 steps, towards 0.12 eV/Å. Atoms tagged 0 stayed where the potentials put them, and those tagged 2 moved as one body. The undoped stacks' and crystalline oxides' values were calculated beforehand in our DFT code, with the same PAW files. A threshold shift is the vacuum step of a blank, which is the same stack with a layer of HfO₂, less this stack's. The learned potential is poor for open 4f shells, so it melted Lu in place of Tm, and only the DFT relaxation tells the two apart. There Tm is trivalent, with its 4f electrons held in the core, so their levels are left out of the gap. The blank's layer has as many cations as this one. What HSE06 adds to the blank is taken from a blank with eight. No cell was tested for whether bonds still join the silica to the hafnia.", "check_against_measurements": "At this dose the method failed its check. With La, Al and Y, mean shifts from the blank were 0.37 V off, where predicting no shift gives 0.29, though the three came out in the measured order. From the stack with no layer, which wasn't the check's zero, they were 0.20 V off. The measured values were interpolated or scaled from other doses, and the other elements and quantities are unchecked at this one. No measured shift was compared for Nb. No measured shift was compared for Tm.", "limits": "There is no silicon channel, gate metal or fixed charge, and the layer was put at the interface by hand. The potentials have no explicit long-range electrostatics. PET-MAD's energies favour large dipoles more than r²SCAN's do, so it probably exaggerates differences between layers. The slab's free faces can set its gap. The melt's height is fixed by an assumed volume for each oxide, which the added thickness mostly repeats.", "note": "This is one small glass. Its step scatters from glass to glass by 0.6 to 1.2 V, depending on the layer, so only the mean of many is a prediction. A state's shares are as our DFT code divides it among the atoms, and another division would give other shares.", "caution": "Some of these results are doubtful; see the notes after them.", "zero_of_the_shifts": "The blank only adds HfO₂ to HfO₂, which should shift nothing, yet its vacuum step lies 0.41 ± 0.05 V from that of the stack with no layer, for an unknown cause. So the zero of these shifts is unsure by about that much, and those from the blank were mostly more negative than the measured ones. This layer's mean shift is negative from the blank and positive from the stack with no layer, so the calculation doesn't show which way it moves a threshold.", "threshold_shift_of_all_cells_V": {"mean": -0.107, "standard_error": 0.078, "cells": 128, "mean_from_the_stack_with_no_layer": 0.303}, "r2SCAN": {"vacuum_step_hafnia_less_silica_eV": -1.54, "slab_gap_eV": 3.355, "highest_filled_state_shares": {"O": 0.95, "Si": 0.0, "Hf": 0.05, "Tm": 0.0, "Nb": 0.0}, "lowest_empty_state_shares": {"O": 0.32, "Si": 0.0, "Hf": 0.06, "Tm": 0.01, "Nb": 0.61}, "threshold_shift_V": -0.35, "largest_force_left_eV_per_angstrom": 0.168, "dopants": {"Nb": {"effective_coordination_number": 5.06, "oxygen_bond_angstrom": 1.949, "share_of_its_oxygens_on_Si": 0.1, "share_of_its_oxygens_on_Hf": 0.59}, "Tm": {"effective_coordination_number": 4.99, "oxygen_bond_angstrom": 2.205, "share_of_its_oxygens_on_Si": 0.39, "share_of_its_oxygens_on_Hf": 0.35}}, "Si_O_Si_bridges": 42, "oxygens_on_one_Si": 12, "O_O_bonds": 0}, "structure_from_the_learned_potentials": {"cell_angstrom": [10.5, 10.5, 31.0], "elements": "O Si O O O O O O Si Si O O O Si O O O Si O O Si O O O Si Si O Si Si Si Si O O O O O O Si Si O Si O Si O O O O O Si Si O O O Si O O O Si O O Si O Si O O Si Si O O O O O Hf O O O Hf O O O O O O O O O Hf O Hf O O O O O O O Hf O O O O O Hf O Hf O O O Hf O Hf Hf Hf O O O Hf O Hf Hf O O O Hf Hf O Hf O Hf O O Hf O O O Hf O Hf Hf Hf O Hf O O O O Tm Tm Nb Nb Tm O Tm O O O O Tm O Nb O O O O Nb O O O O O O Nb O O O Nb Tm O O O", "tags": "110000110001111101010001101100011000100010010101110001001001010101101000212111222211222212122122111221111212222212121111211221222122111112122111111111111111111111111111111111111111", "positions_angstrom": [[9.748, 5.106, 12.661], [0.729, 1.18, 9.538], [7.84, 9.416, 5.888], [8.157, 5.403, 7.677], [1.144, 0.239, 6.135], [3.814, 4.537, 5.875], [7.437, 8.794, 10.204], [7.083, 0.888, 9.775], [5.002, 1.686, 6.41], [2.759, 5.348, 6.838], [5.724, 2.92, 5.664], [5.29, 1.146, 12.654], [5.152, 9.894, 10.623], [4.975, 10.012, 12.239], [7.177, 4.93, 11.86], [1.005, 8.536, 17.531], [7.448, 3.324, 9.186], [8.677, 5.585, 11.601], [1.737, 1.59, 8.257], [1.698, 0.154, 10.416], [8.158, 5.497, 6.05], [0.932, 2.723, 5.937], [3.029, 6.828, 6.256], [9.088, 5.113, 10.074], [8.623, 8.665, 11.321], [9.995, 9.21, 8.94], [9.977, 8.582, 10.409], [2.234, 0.375, 11.907], [6.322, 9.556, 6.454], [4.019, 7.942, 6.872], [8.679, 4.283, 8.728], [5.178, 5.568, 10.266], [8.436, 7.174, 11.902], [1.177, 5.092, 6.737], [6.14, 9.698, 8.072], [0.122, 8.522, 5.892], [10.167, 9.359, 15.11], [4.744, 5.787, 8.734], [5.435, 4.437, 6.119], [9.903, 0.354, 8.99], [5.604, 5.166, 11.779], [5.652, 0.36, 5.794], [0.051, 3.935, 6.514], [4.861, 3.77, 12.43], [9.838, 3.474, 7.909], [5.113, 2.524, 10.329], [8.956, 8.503, 7.928], [0.984, 0.086, 12.986], [1.078, 9.882, 14.569], [6.297, 2.205, 9.262], [4.578, 7.365, 8.308], [5.369, 8.294, 6.04], [9.338, 4.465, 5.561], [9.014, 2.719, 14.947], [8.583, 6.984, 5.65], [2.973, 9.179, 6.781], [0.072, 2.1, 10.702], [1.333, 9.26, 6.738], [5.412, 1.902, 7.955], [2.934, 1.882, 11.913], [9.041, 8.372, 6.306], [5.824, 9.077, 13.169], [1.845, 1.586, 6.637], [8.971, 4.208, 15.666], [5.596, 4.886, 7.681], [4.492, 2.307, 11.79], [6.444, 9.896, 9.638], [3.397, 1.702, 6.227], [8.675, 9.948, 12.277], [3.217, 5.222, 8.42], [0.969, 8.95, 8.295], [6.674, 5.241, 5.42], [6.452, 7.833, 25.154], [1.126, 0.686, 18.035], [10.408, 6.094, 25.527], [9.112, 7.779, 19.86], [7.881, 9.643, 19.663], [9.076, 2.586, 21.835], [2.35, 9.59, 25.574], [5.155, 9.582, 25.523], [2.668, 4.335, 23.75], [10.449, 4.346, 23.564], [3.641, 4.667, 19.913], [1.057, 2.784, 21.302], [2.35, 6.084, 25.568], [7.924, 0.836, 23.763], [6.45, 0.833, 25.15], [7.596, 9.586, 25.58], [10.499, 4.421, 21.338], [10.455, 0.837, 23.567], [7.378, 0.985, 18.566], [10.4, 2.597, 25.518], [2.674, 0.835, 23.759], [3.916, 6.112, 21.944], [5.205, 7.827, 23.565], [7.927, 7.84, 23.769], [2.215, 9.772, 18.94], [1.304, 6.045, 21.647], [8.143, 7.443, 15.404], [5.198, 4.332, 23.557], [2.344, 2.589, 25.569], [4.348, 9.548, 21.903], [5.05, 0.865, 21.282], [9.6, 9.557, 21.915], [9.668, 7.955, 16.615], [10.457, 7.851, 23.574], [6.265, 9.29, 18.277], [7.921, 4.341, 23.757], [3.788, 6.084, 24.04], [7.591, 2.586, 25.569], [9.039, 6.09, 24.053], [1.201, 4.338, 25.147], [4.949, 4.272, 21.367], [5.204, 0.829, 23.562], [3.411, 6.286, 15.4], [5.153, 6.078, 25.519], [5.171, 7.708, 21.525], [6.846, 8.135, 20.579], [10.485, 7.794, 21.418], [9.681, 0.906, 17.776], [5.149, 2.585, 25.516], [5.827, 0.173, 15.902], [1.518, 8.033, 20.045], [1.206, 7.84, 25.157], [1.201, 0.839, 25.152], [4.05, 2.53, 21.948], [3.79, 9.586, 24.046], [7.596, 6.083, 25.578], [9.034, 2.59, 24.044], [4.424, 0.416, 19.407], [10.406, 9.598, 25.538], [3.785, 2.586, 24.039], [9.1, 1.537, 16.025], [6.014, 2.472, 17.061], [5.657, 7.305, 16.212], [5.096, 7.726, 18.077], [3.532, 8.917, 17.455], [6.446, 4.334, 25.145], [0.248, 0.973, 21.476], [9.043, 9.59, 24.058], [2.675, 7.838, 23.762], [8.033, 2.377, 20.091], [8.962, 6.254, 17.69], [9.214, 6.202, 21.878], [2.378, 4.688, 13.536], [4.079, 7.54, 19.853], [6.547, 8.806, 15.056], [7.207, 5.722, 16.333], [2.488, 6.135, 20.043], [5.568, 0.81, 17.704], [9.556, 1.368, 12.39], [5.791, 4.492, 15.092], [10.275, 4.556, 17.714], [6.156, 2.926, 20.475], [3.722, 2.897, 14.913], [7.822, 2.302, 13.909], [2.794, 6.444, 17.991], [0.432, 4.803, 14.275], [1.766, 0.034, 20.727], [4.044, 5.039, 14.242], [4.94, 6.133, 12.897], [9.436, 0.655, 19.911], [3.368, 9.854, 12.421], [1.291, 3.57, 16.466], [7.83, 6.278, 19.964], [8.654, 4.555, 20.052], [0.882, 5.085, 19.466], [0.631, 6.486, 15.946], [2.171, 8.734, 14.888], [9.355, 2.795, 18.486], [6.525, 6.207, 18.527], [2.266, 7.515, 16.485], [8.923, 9.481, 17.774], [6.415, 5.79, 21.211], [6.98, 0.462, 20.991], [2.466, 2.163, 16.108], [5.898, 2.304, 14.926], [1.59, 0.758, 15.294], [10.338, 2.69, 13.988], [3.648, 1.452, 17.288]]}, "structure_after_r2SCAN": {"cell_angstrom": [10.5, 10.5, 31.0], "elements": "O Si O O O O O O Si Si O O O Si O O O Si O O Si O O O Si Si O Si Si Si Si O O O O O O Si Si O Si O Si O O O O O Si Si O O O Si O O O Si O O Si O Si O O Si Si O O O O O Hf O O O Hf O O O O O O O O O Hf O Hf O O O O O O O Hf O O O O O Hf O Hf O O O Hf O Hf Hf Hf O O O Hf O Hf Hf O O O Hf Hf O Hf O Hf O O Hf O O O Hf O Hf Hf Hf O Hf O O O O Tm Tm Nb Nb Tm O Tm O O O O Tm O Nb O O O O Nb O O O O O O Nb O O O Nb Tm O O O", "tags": "110000110001111101010001101100011000100010010101110001001001010101101000212111222211222212122122111221111212222212121111211221222122111112122111111111111111111111111111111111111111", "positions_angstrom": [[9.808, 5.121, 12.603], [0.745, 1.173, 9.518], [7.84, 9.416, 5.888], [8.157, 5.403, 7.677], [1.144, 0.239, 6.135], [3.814, 4.537, 5.875], [7.479, 8.822, 10.199], [7.082, 0.901, 9.778], [5.002, 1.686, 6.41], [2.759, 5.348, 6.838], [5.724, 2.92, 5.664], [5.339, 1.194, 12.579], [5.176, 9.885, 10.614], [5.026, 10.043, 12.229], [7.233, 4.922, 11.838], [1.175, 8.643, 17.377], [7.448, 3.324, 9.186], [8.715, 5.599, 11.57], [1.737, 1.59, 8.257], [1.739, 0.15, 10.368], [8.158, 5.497, 6.05], [0.932, 2.723, 5.937], [3.029, 6.828, 6.256], [9.115, 5.127, 10.047], [8.652, 8.674, 11.327], [9.995, 9.21, 8.94], [10.005, 8.592, 10.414], [2.294, 0.399, 11.843], [6.322, 9.556, 6.454], [4.019, 7.942, 6.872], [8.679, 4.283, 8.728], [5.224, 5.555, 10.239], [8.451, 7.177, 11.885], [1.177, 5.092, 6.737], [6.14, 9.698, 8.072], [0.122, 8.522, 5.892], [10.383, 9.59, 15.104], [4.744, 5.787, 8.734], [5.435, 4.437, 6.119], [9.903, 0.354, 8.99], [5.667, 5.187, 11.743], [5.652, 0.36, 5.794], [0.051, 3.935, 6.514], [4.962, 3.772, 12.411], [9.838, 3.474, 7.909], [5.104, 2.576, 10.275], [8.956, 8.503, 7.928], [1.056, 0.112, 12.917], [1.311, 9.939, 14.47], [6.301, 2.21, 9.246], [4.578, 7.365, 8.308], [5.369, 8.294, 6.04], [9.338, 4.465, 5.561], [9.172, 2.792, 14.845], [8.583, 6.984, 5.65], [2.973, 9.179, 6.781], [0.126, 2.121, 10.664], [1.333, 9.26, 6.738], [5.412, 1.902, 7.955], [2.966, 1.915, 11.854], [9.041, 8.372, 6.306], [5.897, 9.162, 13.186], [1.845, 1.586, 6.637], [9.125, 4.285, 15.549], [5.596, 4.886, 7.681], [4.514, 2.344, 11.731], [6.465, 9.902, 9.632], [3.397, 1.702, 6.227], [8.722, 9.943, 12.298], [3.217, 5.222, 8.42], [0.969, 8.95, 8.295], [6.674, 5.241, 5.42], [6.677, 7.895, 24.922], [1.469, 0.802, 17.691], [10.633, 6.156, 25.295], [9.105, 7.934, 19.796], [7.98, 9.792, 19.316], [9.279, 2.663, 21.598], [2.575, 9.652, 25.342], [5.38, 9.644, 25.291], [2.894, 4.397, 23.518], [10.674, 4.408, 23.332], [3.804, 4.707, 19.711], [1.278, 2.822, 21.188], [2.576, 6.147, 25.336], [8.15, 0.898, 23.531], [6.676, 0.896, 24.918], [7.822, 9.649, 25.348], [10.676, 4.431, 21.161], [10.68, 0.899, 23.335], [7.567, 1.149, 18.343], [10.626, 2.66, 25.286], [2.9, 0.897, 23.527], [4.115, 6.187, 21.72], [5.43, 7.889, 23.333], [8.152, 7.902, 23.537], [2.398, 9.762, 18.726], [1.484, 6.095, 21.466], [8.281, 7.596, 15.311], [5.423, 4.394, 23.325], [2.57, 2.652, 25.337], [4.529, 9.61, 21.662], [5.254, 0.91, 21.03], [9.86, 9.642, 21.731], [9.84, 8.062, 16.447], [10.682, 7.913, 23.342], [6.562, 9.535, 17.573], [8.146, 4.403, 23.525], [4.014, 6.146, 23.808], [7.817, 2.649, 25.337], [9.264, 6.152, 23.821], [1.426, 4.401, 24.915], [5.149, 4.336, 21.119], [5.429, 0.891, 23.33], [3.518, 6.197, 15.48], [5.379, 6.14, 25.287], [5.306, 7.761, 21.242], [6.658, 8.298, 19.823], [10.635, 7.844, 21.226], [9.995, 1.004, 17.579], [5.375, 2.647, 25.284], [5.76, 0.492, 15.594], [1.641, 8.102, 19.884], [1.432, 7.902, 24.925], [1.426, 0.901, 24.92], [4.288, 2.595, 21.705], [4.015, 9.648, 23.814], [7.822, 6.145, 25.346], [9.26, 2.652, 23.812], [4.746, 0.37, 19.144], [10.632, 9.66, 25.306], [4.01, 2.648, 23.807], [9.204, 1.59, 15.897], [6.35, 2.697, 16.751], [5.791, 7.377, 16.098], [5.455, 7.924, 17.986], [3.698, 8.802, 17.286], [6.672, 4.396, 24.913], [0.446, 1.025, 21.248], [9.268, 9.652, 23.826], [2.9, 7.9, 23.53], [8.251, 2.479, 19.838], [9.091, 6.4, 17.641], [9.407, 6.221, 21.657], [2.516, 4.796, 13.354], [4.165, 7.561, 19.584], [6.661, 9.012, 15.112], [7.321, 5.797, 16.132], [2.612, 6.154, 19.845], [5.791, 1.081, 17.411], [9.633, 1.373, 12.367], [5.962, 4.638, 14.855], [10.492, 4.721, 17.528], [6.367, 3.039, 20.203], [3.845, 3.063, 14.853], [8.018, 2.386, 13.752], [2.537, 6.379, 17.896], [0.589, 4.861, 14.16], [1.971, 0.145, 20.435], [4.139, 5.094, 14.162], [4.981, 6.195, 12.795], [9.631, 0.725, 19.672], [3.419, 9.893, 12.399], [1.42, 3.596, 16.287], [8.011, 6.326, 19.649], [8.773, 4.617, 19.799], [0.985, 5.032, 19.368], [0.675, 6.528, 15.819], [2.24, 8.629, 14.709], [9.663, 2.873, 18.307], [6.639, 6.174, 18.272], [2.424, 7.526, 16.364], [9.185, 9.603, 17.633], [6.593, 5.983, 20.954], [7.188, 0.53, 20.77], [2.649, 2.214, 16.069], [6.026, 2.474, 14.609], [2.147, 0.703, 15.086], [10.522, 2.731, 13.926], [3.93, 1.876, 17.32]]}, "notes_on_the_results": {"known_limit": "Where our DFT code holds a lanthanide's 4f shell in the core, it uses pslibrary's PAW files with an added f projector. That projector was set by agreement with VASP, so a repeat in VASP isn't wholly independent. "}, "run_times": ["melt and quench of 2 cells with the learned potential PET-MAD, 64 runs (180 atoms): 2,581 to 5,042 s each on 4 vCPUs (AMD EPYC, Intel Xeon).", "r²SCAN relaxation in our DFT code, 128 runs (180 atoms): 157 to 736 s each on 16 vCPUs (AMD EPYC, Intel Xeon).", "HSE06 single point in our DFT code, 4 runs (180 atoms): 952 to 1,019 s each on 16 vCPUs (AMD EPYC)."]}